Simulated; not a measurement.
{"formula": "Ba2MoO5", "space_group": "I4mm", "property": "lattice thermal conductivity", "of": {"temperature_K": 300}, "method": {"name": "the phonons' Boltzmann equation by relaxation times, with three-phonon and isotope scattering, and wave-like tunnelling between branches, on forces from r²SCAN", "program": "The DFT code and phono3py 4.13, with our own scripts for the force constants", "known_error": "In our tests near 300 K, some in PBEsol, crystals that were too anharmonic for this method or had imaginary modes came out at 0.3 to 4 times the measured value."}, "notes": ["The crystal is taken as perfectly ordered, and any mixing of its elements on one kind of site, as in a solid solution, would usually lower the conductivity, and greatly if their masses differ widely.", "An element's sites are numbered in the order in which the structure lists them.", "Wavevectors q are in the reciprocal axes of the conventional cell.", "The remaining notes are on the crystal's structure and ground state.", "In a wide-gap oxide of Ti, V, Nb, Ta, Mo or W, the gap in r²SCAN is typically 0 to 15% below the measured edge of absorption, by our tests."], "caution": "Some of these results are doubtful; see the notes after them.", "values": {"conductivity_W_per_m_K": null}, "structure": {"cell": {"a": 6.161, "c": 7.734}, "sites": [["Ba", "4b", 0, 0.5, 0], ["Mo", "2a", 0, 0, 0.254], ["O", "2a", 0, 0, 0.4802], ["O", "8c", 0.2087, 0.2087, 0.1916]], "relaxed_in": "r²SCAN", "starting_structure": "a calculated one from the Alexandria database"}, "ground_state": {"method": "r²SCAN", "program": "dft", "energy_above_hull_meV_per_atom": 96, "magnetic_order": "none"}, "notes_on_the_results": {"notes": ["The conductivity isn't settled, since the fitted force constants give imaginary phonons, among them a long sound wave of 13i cm⁻¹ at q = (2/9, 0, 0) (in the Brillouin zone of I4mm), moving the atoms mostly perpendicular to c, with 64% of its kinetic energy on Ba, 21% on O (20% on O2) and 15% on Mo, so the crystal may be unstable at 0 K in this method, though the error from the fit or the k-points can be as large in a soft mode.", "With the imaginary modes simply left out, phono3py gives 0.75 W/(m K) at 300 K, as a mean over directions, with principal values from 0.64 to 0.80. That is by relaxation times and tunnelling, and without four-phonon scattering. It may be far off, and counts as no value. In our test in DFT, five real crystals with modes of up to 110i cm⁻¹ came out at 0.3 to 1.9 times their measured conductivities.", "Its harmonic spectrum, by frozen waves, leaves it unsettled whether any mode is imaginary. The lowest came out at 6i cm⁻¹ at q = (2/5, 0, 0).", "The remaining notes are on the crystal's structure and ground state.", "The crystal lies 96 meV per atom above another structure of this formula, one built by analogy with a form of Ba₂IrO₅, in space group Pna2_1."]}, "run_times": {"this_property": ["Drawing of randomly displaced supercells: 1 s on 4 vCPUs (AMD EPYC).", "r²SCAN single point, 142 runs: from 6 s (24 atoms, 4 k-points) to 23 s (40 atoms, 9 k-points) on 4 vCPUs (AMD EPYC), summing to 35 min.", "r²SCAN single point, 2 runs (40 atoms, 12 k-points): 9 to 11 s each on 16 vCPUs (AMD EPYC).", "r²SCAN DFPT permittivity and Born charges with their ground state (8 atoms, 75 k-points, further k-points of its own for the field's response): 13 s on 4 vCPUs (AMD EPYC).", "phono3py, harmonic phonons, after a fit of force constants to given forces (8 atoms, 1,134 q-points): 44 s on 16 vCPUs (AMD EPYC).", "phono3py, phonon Boltzmann transport by relaxation times with three-phonon scattering, after a fit of force constants to given forces (8 atoms, 1,134 q-points): 95 s on 16 vCPUs (AMD EPYC).", "Together these used 3.1 vCPU-hours."]}}